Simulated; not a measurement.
{"formula": "Ca5Bi3", "space_group": "P6_3/mcm", "property": "magnetic ground state among collinear orders", "method": {"name": "r²SCAN+rVV10", "program": "dft", "known_error": "On metals with no moment on V to Ni or in an f shell in our tests, it told rightly whether a magnet has a net moment or is an antiferromagnet in 4 of 7, gave moments to 7 of 18 that have no magnetic order, and made weak magnets' moments several times too large. Its competing phases and elements may have used one too. Put on one zero, their energies agreed within 0.13 meV per atom in nine of ten, but about one magnetic run in fifty ended in another state."}, "notes": ["The moments are spins alone, and a site's is that within a sphere whose radius is about 0.4 of its atom's shortest bond.", "A label such as Ca2 counts that element's sites, in the structure's order.", "The values with spin–orbit coupling rest on a further run, with no atom moved and the spins started along c. All the others leave it out.", "r²SCAN+rVV10 can give a metal moments that are too large, or that the real one lacks, and can choose the wrong order."], "caution": "Some of these results are doubtful; see the notes after them.", "structure": {"cell": {"a": 9.161, "c": 7.05}, "sites": [["Ca", "4d", "1/3", "2/3", 0], ["Ca", "6g", 0.2498, 0, 0.25], ["Bi", "6g", 0.6105, 0, 0.25]], "relaxed_in": "r²SCAN+rVV10", "starting_structure": "a calculated one from the Materials Cloud three-dimensional crystals database, as copied in the data set Massive Atomic Diversity"}, "values": {"magnetic_order": "ferromagnetic", "kind_of_order_is_decided_in_this_method": false, "net_moment_μB_per_formula_unit": 0.93, "magnetisation_T": 0.042, "site_moments_μB": {"Ca2": 0.07}, "spin_polarisation_at_fermi_level_percent": -19, "with_spin_orbit": {"net_spin_moment_μB_per_formula_unit": 0.87}, "without_it_on_the_same_k_points": {"net_spin_moment_μB_per_formula_unit": 0.87}, "list_of_orders": [{"order": "parallel spins", "energy_meV_per_magnetic_atom": 0}, {"order": "no moments", "energy_meV_per_magnetic_atom": 34}]}, "ground_state": {"method": "r²SCAN+rVV10", "program": "dft", "energy_above_hull_meV_per_atom": 11}, "notes_on_the_results": {"notes": ["By their coarse meshes of k-points, the list's energies can be several meV off.", "The polarisation is averaged over about 0.1 eV, and is negative since it favours the minority spin.", "The crystal lies 11 meV per atom above another structure of this formula, one from the Materials Project in space group Pnma.", "The magnetic order is undecided, since a rougher run with opposed spins, which are slight within the atomic spheres, ended near or below parallel spins and wasn't followed up. The values are for the lowest of the other states.", "No state is clearly lower than this one, of those found from seven collinear starts. The list's distances and energies, per magnetic atom, are from rougher runs with fewer k-points, on the structure relaxed from parallel spins. With the full k-points, and relaxed only where that promised a gain, the best other state lies 34 meV per magnetic atom higher. Most of the moment lies outside the spheres of the atoms that count as magnetic, so these energies aren't couplings between those atoms' spins. One rougher run, whose opposed spins are slight within the atomic spheres, ended 0.6 meV per magnetic atom below parallel spins, and isn't counted among the other states. So their lead may be smaller. The atoms that count as magnetic here are 3/5 of the Ca.", "It isn't a half-metal: the majority spin has a gap of 0.20 eV, but the Fermi level lies 0.14 eV below it."]}}